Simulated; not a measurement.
{"fragment": "SiCl4", "formula": "SiCl4", "covered_by": "Si*, 12 in the cell, or 7.6 a nm²", "face": "IrSi(011)", "about": "Part of a network of reactions for the thermal atomic layer deposition of IrSi on itself. The slab was cut from the crystal at rev-vdW-DF2's lattice (a = 5.556, b = 3.295, c = 6.265 Å), and is 7.4 Å thick, with its lowest 50% of atoms held and Si outermost. In rev-vdW-DF2 it had the lowest surface energy, by only 1 to 3%, of 38 endings of 9 low-index faces that aren't polar, each in its smallest cell, at chemical potentials midway between those of the film's equilibria with its two neighbouring solids. In rev-vdW-DF2's tests of this slab with Cl, CO and an adatom, a finer k-mesh than the energies' moved an energy of adsorption by up to 0.03 eV (1.6%), and more held layers by 0.07 eV (4.1%), where the percentages are of those energies' mean size.", "method": "Plane-wave PAW DFT in our DFT code. rev-vdW-DF2 made the structures and vibrations, from starts that learned potentials proposed, and r²SCAN+rVV10, optB88-vdW and RPBE are single points on those structures. optB88-vdW is close kin to rev-vdW-DF2, so their agreement shows little. RPBE has no dispersion, so it binds large fragments too weakly, to the slab and to each other. A star marks what is adsorbed. Energies are electronic, with no zero-point energy unless they say so. PET-MAD ran with D3 dispersion. The slab is Ir48Si48, with its lowest 48 atoms held, in a cell of 1.57 nm² by 27.5 Å, with a dipole correction. Its k-mesh is 2×2 shifted for structures and 2×2 shifted for energies, which are extrapolated from a Gaussian smearing of 0.2 eV. Each energy had a search for lower electronic states. rev-vdW-DF2's also tested for a magnet, and the other methods have spin only where it found one. In a bond or a structure the slab's atoms are marked (s) and the layer's (l), and z is from the slab's highest atom under the layer alone. Atoms count as bonded within 1.22 times the sum of their covalent radii plus 0.1 Å, and hollows of different stacking aren't told apart. Wavenumbers are with the slab held still, so by the reduced mass the stretch of a bond to one of its atoms is too low, by up to about half where that atom is much the lighter. The layer is held still too, so the stretch of a heavy atom's bond to one of its light atoms can be several times too low. The layer serves as the surface. Its atoms stay near their places in the lowest arrangement found in which all touch the slab, and none of the slab's moves by over about 1.8 Å. Each energy is taken against that layer alone. Whatever the equation names is added to the whole layer. Whether such a layer would form, or last at a process's temperature, isn't tested here.", "the_layer_alone_in_rev-vdW-DF2": {"copies_by_their_bonds": {"Si to 2 Ir and 1 Si": 8, "Si to 2 Ir": 4}, "contacts_of_bonding_length_between_copies": {"Si–Si": 12}}, "known_errors": ["Against 9 binding energies of H, O and small molecules on Ru, Rh and Ir, derived from measurements, the mean absolute error was 0.33 eV (29% of the mean size) in rev-vdW-DF2, 0.49 (43%) in r²SCAN+rVV10, 0.33 (29%) in optB88-vdW and 0.29 (25%) in RPBE. In rev-vdW-DF2, all of them were too strong. RPBE's error is mostly that of NH₃ and two alkanes, which it binds too weakly or not at all. In rev-vdW-DF2, 7 differences between them of over 0.2 eV (0.61 on average) were 25% off, and 100% had the right sign. So rev-vdW-DF2 missed our pass mark (0.2 eV and 25%, with differences under 50% off and 85% right in sign). Trends between faces are barely tested. No measured case had a halogen, a precursor or a large ligand, or was on Mo or a compound.", "That check is of clean faces. Among spectators only two values were checked, water's binding among O on Ru and CO's barrier to burning among O on Rh (with 0.44 of a layer, against the measured 0.5), and the mean absolute error was 0.18 eV (20% of the mean size) in rev-vdW-DF2, 0.33 (37%) in r²SCAN+rVV10, 0.18 (21%) in optB88-vdW and 0.27 (30%) in RPBE. These are too few for a pass.", "A lower arrangement may exist. A fragment that is no step's reactant has seldom had such a start.", "Of 161 random states and tops on covered faces, a search twice as long from another seed found one lower by over 0.1 eV for 29 (18%), by 1.12 eV at most, and only a higher one for 25. It found one for 1 of the 2 that had none.", "In 14 random cases with no spin in the narrower cells, VASP's r²SCAN+rVV10 gave the saddles' heights over their two ends within 0.008 eV of this program's on average (1.0% of their mean size), and 0.04 eV at worst."], "search": "The learned potential PET-MAD relaxed 112 starts, and then 96 changes to the lowest. The starts brought the free molecule down onto the layer, so a lower form may lie behind a barrier. Another learned potential relaxed the lowest again, with more starts. DFT relaxed 5 of the proposed structures.", "reaction": "SiCl4(g) → SiCl4*", "its_energy_eV": {"covered": {"rev-vdW-DF2": -0.42, "r²SCAN+rVV10": -0.45, "optB88-vdW": -0.53, "RPBE": 0.27, "range": "0.80 eV, 192% of their mean size (0.11 eV without RPBE)", "signs": "differ, but only by RPBE's"}, "clean": {"rev-vdW-DF2": -0.44, "r²SCAN+rVV10": -0.52, "optB88-vdW": -0.55, "RPBE": 0.28}}, "rise_from_the_clean_face_eV": {"rev-vdW-DF2": 0.01, "r²SCAN+rVV10": 0.08, "optB88-vdW": 0.02, "RPBE": -0.01, "range": "0.09 eV, of values near zero (0.07 eV without RPBE)", "signs": "too near zero to tell"}, "in_rev-vdW-DF2": {"bonded": "no bond to the slab", "bonded_on_the_clean_face": "no bond to the slab", "bonds_to_the_slab_Å": "none, and the nearest contact is 3.65 Å", "own_bonds_Å": {"Cl1–Si2": 2.04, "Si2–Cl3": 2.03, "Si2–Cl4": 2.04, "Si2–Cl5": 2.04}, "bader_charge_e": -0.04, "bader_charges_e": {"Cl1": -0.74, "Si2": 2.86, "Cl3": -0.71, "Cl4": -0.72, "Cl5": -0.73}, "work_function_eV": {"the_layer_alone": 4.72, "with_it": 4.63}, "wavenumbers_cm-1": "12 18 25 27 33 38 138 140 205 206 207 394 573 583 593", "structure_Å": "Cl1 0.00 0.00 3.54; Si2 0.72 1.53 4.68; Cl3 1.07 0.86 6.56; Cl4 -0.66 3.04 4.73; Cl5 2.45 2.22 3.86"}, "run_times": ["a search for a fragment's layers with the learned potential PET-MAD (132 atoms): 5,184 s on 16 vCPUs (AMD EPYC).", "anneals by molecular dynamics, and relaxations with a learned potential, and not DFT (108 atoms): 85 s on one shared H100.", "relaxations with a learned potential, and not DFT, 2 runs (108 to 113 atoms): 2 to 7 s each on one shared H100.", "rev-vdW-DF2 relaxation of a slab in our DFT code, 9 runs (108 to 113 atoms): 117 to 726 s each on 16 vCPUs (AMD EPYC, Intel Xeon).", "rev-vdW-DF2 single point on a slab in our DFT code, with a search for lower electronic states, 4 runs (108 to 113 atoms): 28 to 1,047 s each on 16 vCPUs (AMD EPYC, Intel Xeon).", "a search for a fragment's poses with the learned potential PET-MAD (113 atoms): 581 s on 16 vCPUs (Intel Xeon).", "r²SCAN+rVV10 single point on a slab in our DFT code, with a search for lower electronic states, 2 runs (108 to 113 atoms): 169 to 244 s each on 16 vCPUs (AMD EPYC, Intel Xeon).", "optB88-vdW single point on a slab in our DFT code, with a search for lower electronic states, 2 runs (108 to 113 atoms): 48 to 82 s each on 16 vCPUs (AMD EPYC, Intel Xeon).", "RPBE single point on a slab in our DFT code, with a search for lower electronic states, 2 runs (108 to 113 atoms): 29 to 38 s each on 16 vCPUs (AMD EPYC).", "rev-vdW-DF2 force constants of an adsorbate by finite differences in our DFT code (113 atoms): 731 s on 16 vCPUs (AMD EPYC)."]}